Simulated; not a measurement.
{"material": "amorphous Al₄₇P₂₈Si₂₅ oxide", "family": "silicate glasses and oxynitrides", "design": {"base": "Al", "second": "P", "second_percent": 28, "third": "Si", "third_percent": 25, "fourth": null, "fourth_percent": 0, "nitrogen": 0}, "nominal_atomic_percent": {"Al": 16.18, "O": 65.58, "P": 9.64, "Si": 8.61}, "method": "One cell of this glass, which learned potentials quenched from the melt and DFT then relaxed. One cell's values scatter about the glass's. Springs kept the hot anions from pairing. So fast a quench leaves more disorder than a real glass has, and the composition may really crystallise or unmix. VASP then calculated the cells in r²SCAN+rVV10 at one k-point, without spin. A cell counts as relaxed if no force is over 0.15 eV/Å. A learned potential proposes how the ions follow a strain or a field, and directions in which it slides are pinned. That can leave one cell's modulus a fifth too high. The moduli are Voigt's averages, an upper bound. Neighbours are counted within 1.32 times the cation's usual distance to its three nearest anions, and their means are over the cations. The mean bond length averages each kind of bond's median. The formation energy is from the elements' crystals and molecules, whose runs had their own cutoff and k-meshes, with no correction. The electrons' responses are plain r²SCAN's. The spectrum is of independent electrons on a finer mesh, with the empty bands raised by HSE06's shift. Tauc's line is fitted where α is 30,000 to 200,000 per cm, and no gap is given where it ends well below the cells' lowest transitions. The index is at 633 nm, from ε∞ in a finite field, with that spectrum's dispersion.", "check_against_measurements": {"summary": "Against measurements on dense films and bulk glasses of oxides and oxynitrides, this method's mean error, and its root-mean-square error in a change, were: density 1% low and 5% (45 cases); Young's modulus 18% low and 21% (29 cases); index 1% high and 3% (34 cases); dielectric constant κ 3% low and 37% (76 cases); Tauc gap 13% low and 23% (31 cases, and 1 with no value). Over amorphous materials of all sorts, they were 1% high and 2% for 50 bond lengths, and 1% high and 13% for 53 coordination numbers. No formation energy or thermal conductivity was compared.", "properties": {"density": {"bar": "met", "least_change_taken_as_resolved": "12%"}, "Young's modulus": {"bar": "missed, with an error in a change of 21% (23% among films), against a bar of 11% and 64% for predicting no change", "least_change_taken_as_resolved": "26%"}, "refractive index": {"bar": "missed, with an error in a change of 4.1% among films, against a bar of 3.5% and 19% for predicting no change", "least_change_taken_as_resolved": "7%"}, "dielectric constant κ": {"bar": "missed, with an error in a change of 37% (45% among films), against a bar of 15% and 90% for predicting no change", "least_change_taken_as_resolved": "57%"}, "Tauc gap": {"bar": "missed, with an error in a change of 23%, against a bar of 9% and 39% for predicting no change", "least_change_taken_as_resolved": "26%"}, "mean bond length": {"bar": "missed, with an error in a change of 2.7% among films, against a bar of 2% and 22% for predicting no change", "least_change_taken_as_resolved": "4%"}, "mean coordination number": {"bar": "missed, with an error in a change of 13% (15% among films), against a bar of 10% and 69% for predicting no change", "least_change_taken_as_resolved": "17%"}}}, "atoms_in_the_cell": {"Al": 16, "O": 67, "P": 10, "Si": 9}, "density_g_per_cm3": 2.335, "youngs_modulus_gpa": 64.882, "mean_coordination": 4.057, "mean_bond_length_angstrom": 1.66, "formation_energy_ev_per_atom": -2.895, "static_dielectric_constant": 4.384, "refractive_index": 1.485, "tauc_gap_ev": 6.896, "bulk_modulus_gpa": 49.101, "shear_modulus_gpa": 25.349, "electronic_dielectric_constant": 2.18, "hse06_gap_between_levels_at_gamma_ev": 5.481, "failures": [], "structure_from_the_learned_potential": {"cubic_cell_side_angstrom": 11.321, "positions_angstrom": {"Al": [[6.835, 0.013, 0.383], [5.829, 5.991, 10.085], [0.351, 3.026, 6.242], [4.862, 8.784, 8.514], [0.671, 4.271, 10.046], [8.615, 8.866, 0.098], [9.021, 9.125, 4.439], [10.832, 1.784, 1.605], [2.572, 9.238, 9.822], [0.647, 0.656, 9.941], [2.325, 9.346, 6.594], [1.242, 10.741, 0.81], [5.389, 8.786, 11.158], [10.064, 6.001, 10.656], [5.48, 4.648, 5.557], [0.884, 5.854, 1.545]], "O": [[2.284, 3.774, 10.131], [2.548, 11.057, 6.622], [5.685, 3.685, 6.934], [9.331, 9.242, 6.09], [10.328, 7.055, 7.075], [5.245, 11.172, 1.026], [4.142, 1.589, 6.353], [0.04, 5.099, 0.204], [4.386, 7.69, 0.807], [7.946, 1.762, 3.052], [9.371, 8.89, 1.688], [10.373, 9.368, 8.39], [10.574, 8.638, 3.759], [5.817, 7.711, 9.681], [8.922, 4.677, 10.39], [9.006, 4.996, 7.886], [0.874, 2.735, 2.091], [10.378, 0.617, 8.993], [5.204, 3.592, 4.256], [4.32, 2.595, 8.852], [5.852, 10.17, 7.989], [8.359, 10.706, 3.953], [4.347, 1.827, 2.466], [10.257, 2.274, 6.953], [10.203, 0.682, 2.846], [6.8, 4.819, 9.092], [5.514, 7.782, 4.587], [4.26, 9.63, 10.121], [1.758, 2.12, 6.696], [5.174, 7.721, 7.077], [4.211, 5.925, 5.63], [4.071, 5.868, 10.425], [7.441, 4.016, 2.127], [2.704, 11.286, 1.418], [8.25, 11.232, 1.491], [9.191, 7.421, 10.715], [2.559, 6.027, 1.139], [6.876, 5.745, 5.185], [2.721, 3.717, 3.455], [3.015, 8.874, 8.155], [9.135, 10.253, 10.495], [8.459, 2.791, 8.866], [2.317, 7.691, 10.664], [6.534, 5.712, 0.314], [11.056, 2.88, 9.514], [4.802, 4.369, 1.866], [2.499, 1.09, 4.482], [0.184, 0.809, 0.333], [6.638, 0.289, 9.948], [0.475, 9.619, 1.834], [6.33, 1.272, 7.678], [9.392, 2.744, 1.252], [0.695, 8.928, 6.408], [8.181, 11.019, 8.085], [11.221, 7.248, 1.732], [2.098, 1.283, 9.364], [1.274, 10.289, 10.374], [3.288, 8.31, 5.497], [7.928, 7.788, 4.082], [7.033, 1.977, 0.666], [0.425, 3.089, 4.503], [0.71, 5.029, 3.044], [6.418, 6.315, 2.797], [3.799, 1.897, 11.286], [0.195, 4.655, 6.834], [11.164, 5.684, 9.188], [6.939, 9.394, 0.288]], "P": [[4.473, 7.419, 5.771], [6.688, 0.007, 8.473], [7.926, 2.627, 1.676], [10.756, 8.597, 2.251], [2.681, 1.116, 5.937], [1.191, 3.604, 3.312], [8.71, 0.352, 2.855], [3.344, 6.802, 0.085], [8.239, 4.344, 9.081], [6.749, 6.878, 4.186]], "Si": [[5.058, 2.328, 7.459], [4.264, 3.31, 3.017], [4.009, 0.859, 1.204], [10.562, 5.605, 7.651], [9.458, 10.518, 8.989], [10.551, 8.657, 6.923], [6.226, 5.084, 1.715], [3.111, 2.399, 9.916], [9.996, 2.212, 8.502]]}}, "structure_relaxed_by_dft": {"cubic_cell_side_angstrom": 11.369, "positions_angstrom": {"Al": [[6.835, 11.366, 0.398], [5.867, 5.98, 10.115], [0.372, 3.059, 6.267], [4.916, 8.832, 8.532], [0.665, 4.304, 10.1], [8.652, 8.908, 0.085], [9.041, 9.16, 4.471], [10.862, 1.767, 1.589], [2.623, 9.273, 9.854], [0.671, 0.622, 9.991], [2.332, 9.39, 6.612], [1.262, 10.782, 0.828], [5.437, 8.76, 11.176], [10.098, 6.037, 10.681], [5.462, 4.667, 5.61], [0.875, 5.898, 1.532]], "O": [[2.275, 3.795, 10.194], [2.443, 11.111, 6.55], [5.672, 3.68, 6.971], [9.393, 9.285, 6.114], [10.328, 7.1, 7.156], [5.252, 11.238, 1.044], [4.155, 1.499, 6.508], [0.027, 5.15, 0.192], [4.41, 7.686, 0.776], [7.976, 1.745, 3.038], [9.418, 8.919, 1.668], [10.424, 9.451, 8.419], [10.586, 8.698, 3.756], [5.833, 7.704, 9.689], [8.963, 4.709, 10.421], [9.048, 5.006, 7.925], [0.838, 2.709, 2.12], [10.439, 0.635, 9.058], [5.142, 3.634, 4.304], [4.331, 2.63, 8.932], [5.911, 10.229, 8.051], [8.4, 10.745, 3.965], [4.373, 1.878, 2.453], [10.347, 2.279, 6.998], [10.217, 0.656, 2.811], [6.844, 4.805, 9.127], [5.487, 7.751, 4.554], [4.314, 9.64, 10.166], [1.792, 2.162, 6.714], [5.239, 7.835, 7.057], [4.224, 5.968, 5.745], [4.112, 5.841, 10.475], [7.463, 3.996, 2.113], [2.706, 11.35, 1.46], [8.239, 11.234, 1.506], [9.233, 7.462, 10.752], [2.547, 6.058, 1.096], [6.861, 5.749, 5.201], [2.702, 3.769, 3.384], [3.071, 8.97, 8.17], [9.185, 10.303, 10.546], [8.522, 2.803, 8.905], [2.382, 7.694, 10.637], [6.572, 5.726, 0.303], [11.099, 2.928, 9.562], [4.833, 4.425, 1.897], [2.633, 1.216, 4.509], [0.196, 0.794, 0.327], [6.68, 0.273, 10.019], [0.455, 9.675, 1.836], [6.359, 1.297, 7.784], [9.418, 2.723, 1.239], [0.712, 8.906, 6.482], [8.226, 11.109, 8.152], [11.295, 7.303, 1.768], [2.091, 1.304, 9.393], [1.332, 10.325, 10.437], [3.304, 8.347, 5.524], [7.927, 7.824, 4.172], [7.062, 1.958, 0.658], [0.469, 3.135, 4.531], [0.67, 5.027, 3.002], [6.528, 6.332, 2.797], [3.776, 1.893, 11.34], [0.173, 4.694, 6.84], [11.202, 5.699, 9.221], [6.963, 9.413, 0.265]], "P": [[4.494, 7.465, 5.796], [6.731, 0.022, 8.544], [7.952, 2.611, 1.662], [10.793, 8.647, 2.252], [2.709, 1.147, 5.971], [1.177, 3.622, 3.299], [8.727, 0.326, 2.848], [3.371, 6.798, 0.051], [8.288, 4.352, 9.118], [6.767, 6.886, 4.205]], "Si": [[5.073, 2.33, 7.546], [4.259, 3.352, 3.025], [4.016, 0.876, 1.225], [10.597, 5.636, 7.683], [9.507, 10.588, 9.04], [10.594, 8.693, 6.971], [6.274, 5.105, 1.715], [3.103, 2.418, 9.972], [10.069, 2.23, 8.548]]}}, "run_times": ["melt and quench on the learned potential PET-MAD-S 1.6 (with VASP's single points, to correct its pressure), 6 runs (99 to 102 atoms): 2,690 to 3,751 s each on 4 vCPUs (Intel Xeon).", "r²SCAN+rVV10 relaxation in VASP, 6 runs (99 to 102 atoms): 267 to 407 s each on 16 vCPUs (AMD EPYC, Intel Xeon).", "r²SCAN response to a field in VASP, 4 runs (99 to 102 atoms): 607 to 1,453 s each on 16 vCPUs (AMD EPYC, Intel Xeon).", "r²SCAN response to a field in VASP (again, by damped steps, as the Born charges had missed their sum rule), 4 runs (99 to 102 atoms): 1,517 to 3,024 s each on 16 vCPUs (AMD EPYC).", "r²SCAN+rVV10 force constants in VASP, 4 runs (99 to 102 atoms): 483 to 672 s each on 16 vCPUs (AMD EPYC, Intel Xeon).", "r²SCAN+rVV10 elastic constants in VASP, 5 runs (99 to 102 atoms): 871 to 1,431 s each on 16 vCPUs (AMD EPYC).", "HSE06 levels in VASP, 4 runs (99 to 102 atoms): 114 to 168 s each on 16 vCPUs (AMD EPYC, Intel Xeon).", "r²SCAN optical spectrum in VASP, 4 runs (99 to 102 atoms): 436 to 849 s each on 16 vCPUs (AMD EPYC, Intel Xeon).", "r²SCAN+rVV10 elastic constants in VASP, with no result: 1,143 s on 16 vCPUs (AMD EPYC)."]}